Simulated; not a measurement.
{"property": "hyperfine couplings of a paramagnetic defect, as ESR and ENDOR would see them", "host": "α-Al₂O₃", "formula": "Al2O3", "defect": "Si on a site of Al next to Si on a site of Al", "symbol": "Si_Al–Si_Al", "charge": 1, "spin_S": "1/2", "method": "Every coupling is calculated by DFT, and not measured, in the plane-wave PAW program VASP 6.6.1 (a patched build), with the tensors as in Szász, Hornos, Marsman and Gali (Phys. Rev. B 88, 075202). Each is under its method's name: the screened hybrid HSE06; DD-PBE0, an unscreened hybrid with a share of 1/ε∞ = 0.322 of exact exchange (with ε∞ from r²SCAN in our DFT code); the meta-GGA r²SCAN; or the GGA PBEsol. With less exact exchange a trapped carrier tends to spread further. The cell has 190 sites, on r²SCAN's lattice from our DFT code, with the Γ point alone, a cutoff of 400 eV and the PAW files Al_GW, O and Si_GW. The starting structure and the spin came from an earlier search over sites, shapes and spins, in r²SCAN and HSE06 in our DFT code. HSE06 relaxed it at that spin, aiming at forces under 0.05 eV/Å. Each method was then made self-consistent at that one structure and spin, from HSE06's orbitals. The contact term includes VASP's perturbative term for the core's polarisation at O, which VASP finds with a GGA's potential in every method. It leaves out the frozen core's polarisation at Al and Si. The calculation is scalar-relativistic, with no spin–orbit coupling, and so has no g shift and no orbital term. It has no vibrations either. Nuclear spins, moments and abundances are from EasySpin's table, after Stone (IAEA INDC(NDS)-0658 and 0650).", "lab_check": "For nuclei other than transition-metal guests' own, the method passed its check against 73 measured couplings of 45 centres: HSE06's median error in a coupling's size was 7%, with 65 within 30%. DD-PBE0's was 7%, r²SCAN's 10% and PBEsol's 19%. HSE06's median error in 16 measured quadrupole couplings' sizes was 8%, and 58 of 71 centres had the point group of their source's model. Signs weren't checked, and many of the measured values were read from abstracts or from others' tables. Another 8 measured centres have no finished calculation.", "known_error": "In tests in HSE06 on a few centres, the largest coupling of the atom with the most spin changed by up to 7% in a cell twice as large (5 centres, in SiC, AlN, Si₃N₄ and HfO₂), by up to 3% with a higher cutoff and finer grids (9 centres), and by under 1% when relaxed further (10). In the first two of those tests, weaker couplings changed by up to 11% and 6%. All of those were at the Γ point. For five more centres in smaller cells of InGaZnO₄, In₂O₃ and ZnO, three of them at a mean-value point, the higher cutoff and finer grids changed none by over 4%. In narrower gaps the spin reaches further, and the errors are larger: for Se⁺ in Si, in PBEsol, 512 sites on a mesh changed the nearest Si's coupling by about 20%, and a weaker one by over a factor of two. Each PAW file was tested on a few small radicals or free ions, against all-electron X2C in PySCF in the same functional, with the coupling's operator by our own code. Each isotope below has VASP's error in a for the worst test with s-like spin, and for the worst with pure p or d spin, whose a comes from polarisation alone, where there was such a test. Those errors are percentages of the all-electron HSE06 value, and a positive one lies on the side away from zero. With p or d spin, much of r²SCAN's and PBEsol's difference from HSE06 in a is this error in the core's treatment, so b and the atoms' spins compare the functionals more fairly. The field gradients weren't tested in that way. Quadrupole couplings of B, Zn, Ga, Ge and In may be somewhat off. Searching 61 defects again, with three times the random moves, found a lower state at 7 of their 183 stable charges (4%).", "definitions": "Couplings are for H = S·A·I, with the state's whole spin S, and include the sign of the isotope's magnetic moment. The isotropic part a is the contact term. The axial part b is half of the dipolar principal value of largest size, so an axial tensor has a + 2b along its axis and a − b across it. At g = 2, 28.0 MHz splits a line by 1 mT. Vzz is the electric field gradient's principal value of largest size, and η is |Vxx − Vyy|/|Vzz|. In the methods other than HSE06, b and Vzz are from the principal values whose axes lie nearest to HSE06's. An atom's spin is the net spin, in electrons, of all the space that is nearer to it than to any other atom, so a vacancy's is shared among its neighbours. The parts by angular momentum are those within its PAW sphere, which misses much of a diffuse orbital and can take in some of a neighbour's. Places are in Å from the defect's middle. They and the axes are in the Cartesian frame of the primitive cell below. A small v is a vacancy.", "notes": ["In the search this charge was never the lowest, at any Fermi level in the gap, so it would be seen only out of equilibrium, as after light or irradiation.", "The quadrupole coupling of Al may be somewhat too small, through its PAW file."], "structure_in_HSE06": {"in_words": "One Si lies on a 6-fold site of Al, with 6 O at 1.70 to 1.89 Å. One Si lies on a 6-fold site of Al, with 3 O at 1.70 to 1.73 Å. Those two atoms are 3.77 Å apart.", "atoms_as_element_x_y_z_spin": ["Si 0.00 -1.39 -1.27 0.01", "Si 0.00 1.39 1.27 0.52", "O -0.78 -0.08 -0.52 0.08", "O 0.73 2.81 1.89 0.03", "O -1.60 1.29 1.91 0.06", "O 0.89 0.05 1.90 0.05", "O -0.85 -2.70 -0.41 0.00", "O 1.54 -1.45 -0.38 0.00", "O 0.71 -2.61 -2.46 0.00", "O 0.71 -0.17 -2.47 0.00", "O -1.42 -1.42 -2.53 0.01", "O -0.75 2.74 -0.42 0.09", "O 1.55 1.36 -0.43 0.08"]}, "spin_on_all_atoms_by_element": {"HSE06": {"Al": 0.03, "O": 0.45, "Si": 0.52}, "DD-PBE0": {"Al": 0.03, "O": 0.44, "Si": 0.53}, "r²SCAN": {"Al": 0.03, "O": 0.44, "Si": 0.53}, "PBEsol": {"Al": 0.05, "O": 0.47, "Si": 0.48}}, "isotopes": {"²⁹Si": {"I": "1/2", "γ/2π_MHz/T": -8.465, "natural_abundance_percent": 4.6832, "tests_on_radicals": {"with s-like spin": {"all_electron_a_in_HSE06_MHz": -416, "VASP's_error_percent": {"HSE06": 1, "r²SCAN": -5, "PBEsol": 2}}, "with pure p spin": {"all_electron_a_in_HSE06_MHz": -145, "VASP's_error_percent": {"HSE06": 3, "r²SCAN": -15, "PBEsol": 8}}, "VASP's_error_in_b_in_HSE06_percent": -1}}, "¹⁷O": {"I": "5/2", "γ/2π_MHz/T": -5.774, "Q_barn": -0.0256, "natural_abundance_percent": 0.038, "tests_on_radicals": {"with s-like spin": {"all_electron_a_in_HSE06_MHz": -275, "VASP's_error_percent": {"HSE06": 3, "r²SCAN": 15, "PBEsol": 6}}, "with pure p spin": {"all_electron_a_in_HSE06_MHz": -58.8, "VASP's_error_percent": {"HSE06": 5, "r²SCAN": 69, "PBEsol": 19}}, "VASP's_error_in_b_in_HSE06_percent": 2}}, "²⁷Al": {"I": "5/2", "γ/2π_MHz/T": 11.103, "Q_barn": 0.1466, "natural_abundance_percent": 100.0, "tests_on_radicals": {"with s-like spin": {"all_electron_a_in_HSE06_MHz": 640, "VASP's_error_percent": {"HSE06": -1, "r²SCAN": -5, "PBEsol": 0}}, "with pure p spin": {"all_electron_a_in_HSE06_MHz": -118, "VASP's_error_percent": {"HSE06": 4, "r²SCAN": 11, "PBEsol": -4}}, "VASP's_error_in_b_in_HSE06_percent": 0}}}, "about_the_shells": "No symmetry was imposed on the runs. The approximate point group has those of the crystal's operations that keep the nearby atoms within 0.07 Å (0.2 Å in a flexible network, if its bonds match), and the main spins and their couplings within 15%, in HSE06 or on a mesh if one was run. Spins and tensors are averaged over it, since the supercell and its k-point often have less symmetry than the defect. Where they split like nuclei by more than that, the group found is too low. A shell is the nuclei of one element that lie about as far from the defect's middle and whose principal values match within about 5% of the largest, by symmetry or by chance. Its values are their mean, and its place, neighbours and axis are those of one of them. Only the defect's own atoms, those with the most spin and the most strongly coupled are given, and none that lies nearly as close to the defect's image in the next cell. The values are for one frozen structure, whose spin can be gathered on fewer atoms than ESR finds. A real centre that hops or tunnels between like distortions shows their average, and one on another of the host's sites may differ.", "approximate_point_group": "C1", "shells": [{"nucleus": "²⁹Si", "count": 1, "role": "the defect's own and the one with the most spin in HSE06", "place_Å": "0.00 1.39 1.27", "neighbours": "3 O at 1.70 to 1.73 Å", "spin_on_each_atom": {"HSE06": 0.515, "DD-PBE0": 0.522, "r²SCAN": 0.522, "PBEsol": 0.468}, "spin_in_its_sphere_in_HSE06": {"s": 0.244, "p": 0.142, "d": 0.008}, "isotropic_a_MHz": {"HSE06": -2387, "DD-PBE0": -2417, "r²SCAN": -2349, "PBEsol": -2216}, "axial_b_MHz": {"HSE06": -49.2, "DD-PBE0": -51.0, "r²SCAN": -49.7, "PBEsol": -40.6}, "principal_values_in_HSE06_MHz": [-2485, -2339, -2337], "axis_of_b_in_HSE06": "0.09 0.15 0.98"}, {"nucleus": "²⁹Si", "count": 1, "role": "the defect's own", "place_Å": "0.00 -1.39 -1.27", "from_the_nearest_atom_with_the_most_spin_Å": 3.77, "neighbours": "6 O at 1.70 to 1.89 Å", "spin_on_each_atom": {"HSE06": 0.006, "DD-PBE0": 0.006, "r²SCAN": 0.007, "PBEsol": 0.008}, "spin_in_its_sphere_in_HSE06": {"s": 0.003, "p": 0.002, "d": 0.001}, "isotropic_a_MHz": {"HSE06": -28.4, "DD-PBE0": -25.6, "r²SCAN": -32.7, "PBEsol": -43.6}, "axial_b_MHz": {"HSE06": -1.19, "DD-PBE0": -1.18, "r²SCAN": -1.23, "PBEsol": -1.12}, "principal_values_in_HSE06_MHz": [-30.8, -27.5, -27.0], "axis_of_b_in_HSE06": "0.73 -0.66 -0.19"}, {"nucleus": "¹⁷O", "count": 1, "place_Å": "-1.60 1.29 1.91", "from_the_nearest_atom_with_the_most_spin_Å": 1.73, "neighbours": "1 Si at 1.73 Å and 3 Al at 1.89 to 2.10 Å", "spin_on_each_atom": {"HSE06": 0.063, "DD-PBE0": 0.063, "r²SCAN": 0.061, "PBEsol": 0.063}, "spin_in_its_sphere_in_HSE06": {"s": 0.012, "p": 0.039}, "isotropic_a_MHz": {"HSE06": -113, "DD-PBE0": -112, "r²SCAN": -114, "PBEsol": -122}, "core's_part_of_a_in_HSE06_MHz": 5.28, "axial_b_MHz": {"HSE06": -9.26, "DD-PBE0": -9.38, "r²SCAN": -9.04, "PBEsol": -8.55}, "principal_values_in_HSE06_MHz": [-132, -105, -104], "axis_of_b_in_HSE06": "0.72 -0.03 -0.69", "quadrupole_coupling_eQVzz/h_MHz": {"HSE06": 2.95, "DD-PBE0": 2.96, "r²SCAN": 2.87, "PBEsol": 2.78}, "η_in_HSE06": 0.96}, {"nucleus": "¹⁷O", "count": 1, "place_Å": "-0.78 -0.08 -0.52", "from_the_nearest_atom_with_the_most_spin_Å": 2.45, "neighbours": "1 Si at 1.70 Å and 2 Al at 1.85 to 1.96 Å", "spin_on_each_atom": {"HSE06": 0.085, "DD-PBE0": 0.085, "r²SCAN": 0.084, "PBEsol": 0.083}, "spin_in_its_sphere_in_HSE06": {"s": 0.012, "p": 0.044}, "isotropic_a_MHz": {"HSE06": -112, "DD-PBE0": -113, "r²SCAN": -119, "PBEsol": -111}, "core's_part_of_a_in_HSE06_MHz": 6.13, "axial_b_MHz": {"HSE06": -9.92, "DD-PBE0": -10.1, "r²SCAN": -9.87, "PBEsol": -9.29}, "principal_values_in_HSE06_MHz": [-132, -102, -102], "axis_of_b_in_HSE06": "0.41 0.56 0.72", "quadrupole_coupling_eQVzz/h_MHz": {"HSE06": 4.17, "DD-PBE0": 4.21, "r²SCAN": 4.01, "PBEsol": 3.78}, "η_in_HSE06": 0.94}, {"nucleus": "¹⁷O", "count": 1, "place_Å": "-0.75 2.74 -0.42", "from_the_nearest_atom_with_the_most_spin_Å": 2.29, "neighbours": "3 Al at 1.81 to 1.91 Å", "spin_on_each_atom": {"HSE06": 0.093, "DD-PBE0": 0.093, "r²SCAN": 0.091, "PBEsol": 0.091}, "spin_in_its_sphere_in_HSE06": {"s": 0.011, "p": 0.06}, "isotropic_a_MHz": {"HSE06": -104, "DD-PBE0": -106, "r²SCAN": -111, "PBEsol": -100}, "core's_part_of_a_in_HSE06_MHz": 9.11, "axial_b_MHz": {"HSE06": -13.1, "DD-PBE0": -13.3, "r²SCAN": -13.0, "PBEsol": -12.2}, "principal_values_in_HSE06_MHz": [-131, -91.3, -91.2], "axis_of_b_in_HSE06": "-0.23 0.71 -0.66", "quadrupole_coupling_eQVzz/h_MHz": {"HSE06": 2.38, "DD-PBE0": 2.4, "r²SCAN": 2.22, "PBEsol": 2.15}, "η_in_HSE06": 0.77}, {"nucleus": "¹⁷O", "count": 1, "place_Å": "1.55 1.36 -0.43", "from_the_nearest_atom_with_the_most_spin_Å": 2.3, "neighbours": "3 Al at 1.80 to 1.91 Å", "spin_on_each_atom": {"HSE06": 0.083, "DD-PBE0": 0.084, "r²SCAN": 0.082, "PBEsol": 0.082}, "spin_in_its_sphere_in_HSE06": {"s": 0.01, "p": 0.052}, "isotropic_a_MHz": {"HSE06": -93.2, "DD-PBE0": -94.5, "r²SCAN": -99.0, "PBEsol": -89.4}, "core's_part_of_a_in_HSE06_MHz": 8.01, "axial_b_MHz": {"HSE06": -11.6, "DD-PBE0": -11.8, "r²SCAN": -11.5, "PBEsol": -10.8}, "principal_values_in_HSE06_MHz": [-117, -81.6, -81.5], "axis_of_b_in_HSE06": "0.74 -0.06 -0.67", "quadrupole_coupling_eQVzz/h_MHz": {"HSE06": 2.24, "DD-PBE0": 2.26, "r²SCAN": 2.08, "PBEsol": 2.03}, "η_in_HSE06": 0.74}, {"nucleus": "¹⁷O", "count": 1, "place_Å": "0.89 0.05 1.90", "from_the_nearest_atom_with_the_most_spin_Å": 1.73, "neighbours": "1 Si at 1.73 Å and 3 Al at 1.89 to 2.07 Å", "spin_on_each_atom": {"HSE06": 0.053, "DD-PBE0": 0.053, "r²SCAN": 0.052, "PBEsol": 0.053}, "spin_in_its_sphere_in_HSE06": {"s": 0.01, "p": 0.034}, "isotropic_a_MHz": {"HSE06": -92.8, "DD-PBE0": -91.4, "r²SCAN": -93.6, "PBEsol": -100}, "core's_part_of_a_in_HSE06_MHz": 4.58, "axial_b_MHz": {"HSE06": -8.06, "DD-PBE0": -8.16, "r²SCAN": -7.85, "PBEsol": -7.43}, "principal_values_in_HSE06_MHz": [-109, -85.0, -84.5], "axis_of_b_in_HSE06": "0.51 -0.59 0.63", "quadrupole_coupling_eQVzz/h_MHz": {"HSE06": -2.97, "DD-PBE0": -2.99, "r²SCAN": -2.93, "PBEsol": -2.82}, "η_in_HSE06": 0.9}, {"nucleus": "²⁷Al", "count": 1, "place_Å": "2.40 0.01 3.18", "from_the_nearest_atom_with_the_most_spin_Å": 3.36, "neighbours": "6 O at 1.84 to 1.98 Å", "spin_on_each_atom": {"HSE06": 0.005, "DD-PBE0": 0.005, "r²SCAN": 0.005, "PBEsol": 0.006}, "spin_in_its_sphere_in_HSE06": {"s": 0.002, "p": 0.002, "d": 0.001}, "isotropic_a_MHz": {"HSE06": 17.0, "DD-PBE0": 15.4, "r²SCAN": 18.2, "PBEsol": 25.1}, "axial_b_MHz": {"HSE06": 1.14, "DD-PBE0": 1.12, "r²SCAN": 1.12, "PBEsol": 1.15}, "principal_values_in_HSE06_MHz": [19.3, 15.9, 15.8], "axis_of_b_in_HSE06": "0.78 0.01 0.63", "quadrupole_coupling_eQVzz/h_MHz": {"HSE06": 2.79, "DD-PBE0": 2.82, "r²SCAN": 2.65, "PBEsol": 2.67}, "η_in_HSE06": 0.19}], "agreement_between_methods": {"about": "Each is against HSE06. The overlap is 1 − Σ|s − s′|/Σ(|s| + |s′|) over all atoms, and is 1 where their spins are the same. The counts and the mean are over the shells above that have a principal value of 5 MHz or more in HSE06, and the mean is of the changes' sizes, in the principal value whose axis lies nearest to that of HSE06's largest.", "DD-PBE0": {"overlap_of_the_atoms'_spins": 0.99, "shells_with_the_same_sign_of_a": "8 of 8", "same_strongest_shell": true, "mean_change_in_the_largest_principal_value_percent": 3}, "r²SCAN": {"overlap_of_the_atoms'_spins": 0.99, "shells_with_the_same_sign_of_a": "8 of 8", "same_strongest_shell": true, "mean_change_in_the_largest_principal_value_percent": 5}, "PBEsol": {"overlap_of_the_atoms'_spins": 0.95, "shells_with_the_same_sign_of_a": "8 of 8", "same_strongest_shell": true, "mean_change_in_the_largest_principal_value_percent": 15}}, "host_crystal": {"space_group": "R-3c", "primitive_cell_Å": ["-4.7596 0.0000 0.0000", "2.3798 -4.1219 0.0000", "-2.3798 1.3740 4.3321"], "supercell_matrix": [[-2, -3, -1], [0, 2, -1], [3, 0, -1]], "nearest_image_Å": 12.7}, "run_times": ["a rough start in PBEsol or PBEsol+U, an HSE06 relaxation, and the couplings in HSE06 and then in the three other methods, in VASP (190 atoms): 3,726 s on 16 vCPUs (AMD EPYC)."]}